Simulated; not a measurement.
{"formula": "BaGa4Se7", "space_group": "Pc", "property": "relaxed structure and ground state", "method": {"name": "PBE", "program": "VASP 6.6.1", "in_general": "The crystal is relaxed with density functional theory in VASP, a plane-wave PAW code, using PBE, a GGA functional, with spin. DFT starts from a learned potential's guess (PET-MAD or PET-OMat) where that lies near the starting structure, and from the starting structure too where the guess goes far. A few collinear magnetic orders are tried wherever a moment survives, and the relaxation keeps the starting symmetry unless such an order lowers it. All this is at 0 K, for perfectly ordered crystals, without zero-point energy, spin–orbit coupling, a Hubbard U or long-range dispersion forces. VASP gives the energies, forces and stresses, and our own optimiser moves the atoms and the cell, with the stress corrected for the finite cutoff."}, "structure": {"cell": {"a": 7.761, "b": 6.672, "c": 15.063, "beta": 120.88}, "sites": [["Ba", "2a", 0, 0.1431, 0], ["Ga", "2a", 0.0755, 0.3557, 0.3225], ["Ga", "2a", 0.3311, 0.1241, 0.8259], ["Ga", "2a", 0.5532, 0.3472, 0.3041], ["Ga", "2a", 0.5686, 0.4742, 0.0455], ["Se", "2a", 0.2386, 0.4174, 0.5053], ["Se", "2a", 0.2354, 0.4655, 0.7397], ["Se", "2a", 0.4559, 0.0237, 0.2223], ["Se", "2a", 0.5749, 0.122, 0.0093], ["Se", "2a", 0.7453, 0.4671, 0.7387], ["Se", "2a", 0.7798, 0.3638, 0.4888], ["Se", "2a", 1.003, -0.0064, 0.7793]], "relaxed_in": "PBE", "starting_structure": "a measured one from the Crystallography Open Database", "before_relaxation": {"space_group": "Pc", "cell": {"a": 7.625, "b": 6.511, "c": 14.702, "beta": 121.24}, "sites": [["Ba", "2a", 0, 0.1465, 0], ["Ga", "2a", 0.0712, 0.3417, 0.3184], ["Ga", "2a", 0.3265, 0.1368, 0.8212], ["Ga", "2a", 0.5567, 0.3341, 0.3055], ["Ga", "2a", 0.5639, 0.4928, 0.0464], ["Se", "2a", 0.2354, 0.3901, 0.5042], ["Se", "2a", 0.2345, 0.4822, 0.7367], ["Se", "2a", 0.4666, 0.008, 0.2231], ["Se", "2a", 0.558, 0.1367, 0.0075], ["Se", "2a", 0.747, 0.4693, 0.7423], ["Se", "2a", 0.7815, 0.3494, 0.4932], ["Se", "2a", 0.9936, 0.0052, 0.7657]]}}, "values": {"volume_Å3_per_atom": 27.89, "density_g_per_cm3": 4.81, "formation_energy_eV_per_atom": -0.876, "band_gap_eV": 1.49, "least_direct_gap_eV": 1.49, "magnetic_order": "none"}, "measured": ["Measured at 93 K: a = 7.625 Å, b = 6.511 Å, c = 14.702 Å and β = 121.24° (Yao et al., Inorganic Chemistry, 2010; COD 4316718). The relaxed volume is 7.3% larger. In the measured cell, the relaxed fractional coordinates put every atom within 0.18 Å of its measured place."], "notes_on_the_results": {"notes": ["Relaxed BaGa₄Se₇: space group Pc, 24 atoms in the primitive cell, 27.89 Å³ per atom, 4.81 g/cm³", "Neighbours: Ba has 9 Se at 3.38 to 4.16 Å [3 more Se at 4.29 to 4.39 Å]. Ga1, Ga2, Ga3 and Ga4 have 4 Se at 2.40 to 2.54 Å [GaSe₄ tetrahedron, angles 97 to 126°]. Se1 has 2 Ga at 2.40 and 2.42 Å (102° apart) and 2 Ba at 3.45 and 4.16 Å. Se2 and Se5 have 3 Ga at 2.47 to 2.54 Å and 1 Ba at 4.01 to 4.05 Å. Se3, Se4 and Se7 have 2 Ga at 2.41 to 2.43 Å (99 to 102° apart) and 1 Ba at 3.38 to 3.49 Å. Se6 has 2 Ga at 2.41 and 2.45 Å (102° apart) and 2 Ba at 3.67 and 3.75 Å. The shortest Ga–Ga distance is 3.68 Å.", "Formation energy: −0.876 eV per atom, from bcc Ba (space group Im-3m), α-Ga (space group Cmce) and trigonal Se (space group P3_121).", "Magnetism: no moments survive from a start with parallel spins.", "Band gap (PBE): 1.49 eV, direct, at Γ."]}, "run_times": {"this_calculation": ["The learned potential PET-MAD, first guess at the structure, which DFT may not use (24 atoms): 13 s on 4 vCPUs (AMD EPYC).", "VASP, PBE single point, 2 runs (24 atoms): 1.7 min (8 k-points, spin-polarised, light settings) and 1.9 min (36 k-points) on 32 vCPUs (AMD EPYC).", "The learned potential PET-OMat, finite-difference Hessian to precondition DFT's relaxation (24 atoms): 15 s on 4 vCPUs (AMD EPYC).", "VASP, PBE relaxation (24 atoms, 8 k-points, 4 steps): 3.2 min on 32 vCPUs (AMD EPYC).", "VASP, PBE single point with band energies (24 atoms, 18 k-points, bands at 47 k-points): 4.2 min on 32 vCPUs (AMD EPYC).", "Together these used 6.0 vCPU-hours."]}}